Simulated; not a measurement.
{"defect": "interstitial H", "place": "0.1 Å into the amorphous SiO₂ from interface 1, monoclinic ZrO₂(001) under amorphous SiO₂", "stack": "monoclinic ZrO₂(001) on amorphous SiO₂", "series": ["interstitial H in a stack of monoclinic ZrO₂(001) on amorphous SiO₂, by its depth at interface 1, monoclinic ZrO₂(001) under amorphous SiO₂"], "model": "The clean cell has 267 atoms and is 11.6 × 11.7 Å in the plane. It repeats 13 Å of monoclinic ZrO₂ and 14 Å of amorphous SiO₂, with no vacuum. The periodic stack has 13 Å of monoclinic ZrO₂(001), at its own lattice, and 14 Å of amorphous SiO₂, with two abrupt interfaces and no hydrogen. The glass was melted and quenched between the crystal's faces, with springs to keep the crystal whole, on the learned potential NEP89, and then annealed on the learned potential PET-MAD, while a restraint kept the layers from polarising along the normal. This one was chosen from 8 that r²SCAN relaxed, by their energies, gaps, built-in fields and odd coordinations. It was made with Hf, of which Zr then replaced all. r²SCAN aged it by keeping whichever of 419 local disturbances lowered it, and relaxed its atoms and its period. It is one model of many possible local structures.", "method": "Plane-wave PAW DFT in our DFT code, with waves that fade out about a cutoff of 510 eV and end at 561, the one k-point (¼, ¼, ¼) and 0.01 eV of Gaussian smearing. The meta-GGA r²SCAN and the screened hybrid HSE06 each relaxed all the atoms, at a fixed lattice. The learned potential PET-MAD, which knows no charge, relaxed 74 starts near this site and proposed 25 forms. Rough neutral single points, and then the relaxed states' orbitals, suggested which charges could be stable with the Fermi level between about -0.5 and 6.8 eV on HSE06's scale below. No charge past ±4 was tried, nor past ±2 in a cell that differs from the clean one only by an O atom or an added H. r²SCAN relaxed the likeliest forms, and some that were built by rule, with the charge +1, 0 or −1. In each charge that it held, it also relaxed any new form among the lowest two that another learned potential found from those forms and 32 or more distortions. That search had two rounds, whose starts and forms are counted together, repeats included. The second had more and other distortions, and handed up to twice as many forms to r²SCAN. HSE06 relaxed the lowest of them and further starts, with the charge +1, 0 or −1. Each charge's lowest state was then solved again, in every functional, with a free spin and a search for lower electronic states. A charge counts only if it stays at the defect. Its periodic images are removed by this study's own solution of Komsa and Pasquarello's model, with a Gaussian charge and a fitted dipole between layers of calculated permittivity, lined up at the far atoms. As a check, HSE06 relaxed each state again in a cell of twice the area, without that search. A layer's band edges are calculated apart, in the same functional on a k-mesh, and lined up by the potential at its inner atoms. They are the bulk material's, and lack a thin layer's confinement, though a monolayer's are those of the lone sheet. A crystal's have r²SCAN's shift from spin–orbit coupling, which nothing else has, and a glass's lie in the tails of its bands. No energy has vibrations or temperature.", "known_errors": "Against 10 measured levels of dangling bonds at Si and SiC under SiO₂, HSE06 was 0.58 eV off on average (28% of the gap). That failed our check, as it did no better between like cases than predicting no change. On Si its +1/0 levels were on average 0.31 eV too low (28%), and its 0/−1 levels 0.13 eV too high (12%). On SiC those of a C adatom over a second-layer C, which may not be the measured centre, were 2.01 eV too high (62%). Against 46 measured levels of main-group defects in bulk crystals, placed in the middle of such stacks' channels, HSE06 gave a value for 43, and was 0.13 eV off on average (7% of the gap). That missed our marks, but beat predicting no change between like cases. Against 24 measured levels of transition metals placed likewise, HSE06 was 0.18 eV off on average (13% of the gap). That passed our check. Against 9 measured levels in insulators, which are less surely assigned, HSE06 gave a value for 7, and was 0.54 eV off on average (8% of the insulator's calculated gap), mostly too low. That missed our marks, but beat predicting no change between like cases. Against 36 measured valence offsets at insulators, HSE06 was 0.73 eV off on average (36% of their size), mostly too low. That missed our marks, but beat predicting no change between like cases. HSE06's isotropic hyperfine couplings were a median of 22% from 9 measured ones. That missed our marks, but beat predicting no change between like cases. A 4×4 k-mesh moved r²SCAN's formation energies of seven defects by up to 0.03 eV (about 1%) in a stack on Si that is 12 Å wide, and a Si vacancy's by 0.18 eV (about 5%) in one of 11 Å. The search for forms had one round unless the method says two, and it can miss a lower one, above all in a glass. After one round, a harder search put some charge over 0.1 eV lower in r²SCAN in 18 of 70 random defects, by 0.55 eV on average (19% of those formation energies) and up to 1.3. After two, a third round did so in 8 of 50 others, by 0.47 eV on average (23% of those formation energies) and up to 1.0. A state with fewer than two unpaired electrons had our DFT code's light search for lower electronic states, and its standard one lowered none of 180 such states. In 139 defects, VASP's r²SCAN levels on the same structures differed by 0.02 eV on average (0.8% of the first layer's HSE06 gap).", "notes": ["In HSE06's charge 0 the H is no atom or hydride, but still a proton on an anion, and each electron beyond charge +1 lies on the stack's own atoms beside it.", "In a cell of twice the area, charge 0 didn't stay at the defect or gave no result, so it may be bound only by the small cell.", "The defect may have further levels in its own layer's wider gap, since a charge whose orbital lies in the bands of monoclinic ZrO₂ can't be kept on it here.", "At a level outside the gap of monoclinic ZrO₂, one of the two charges would in time give its carrier to those bands. It stays at the defect here, since this thin cell's gap is wider or its own atoms hold it."], "conventions": "Edges, levels and orbitals count from each functional's own valence edge of monoclinic ZrO₂, where that layer comes nearest to the defect. A formation energy has the Fermi level there, and exchanges atoms with H₂ molecules. Atoms keep their numbers in the clean stack. The near atoms' places count from the defect's centre, with z across the layers. Each is at its periodic image nearest that, so a bond may cross the cell's edge. An IAO charge is an atom's charge in our DFT code's intrinsic atomic orbitals. A distortion includes any shift of whole layers against each other, which so small a cell can exaggerate.", "band_edges_eV": {"HSE06": {"monoclinic ZrO₂": {"valence": 0.0, "conduction": 5.21}, "amorphous SiO₂": {"valence": -0.54, "conduction": 6.94}}, "HISS": {"monoclinic ZrO₂": {"valence": 0.0, "conduction": 6.04}, "amorphous SiO₂": {"valence": -0.62, "conduction": 7.93}}, "TASK": {"monoclinic ZrO₂": {"valence": 0.0, "conduction": 4.91}, "amorphous SiO₂": {"valence": -0.45, "conduction": 8.05}}, "r²SCAN": {"monoclinic ZrO₂": {"valence": 0.0, "conduction": 4.15}, "amorphous SiO₂": {"valence": -0.39, "conduction": 5.97}}, "G₀W₀ from HSE06, in the bulk crystal, on HSE06's scale, with no like correction to the defect's levels": {"known_error": "G₀W₀'s edges aren't shown to be better than the hybrids'. It has no vertex terms or vibrations, its gap of Si is 1.41 eV, or 26% over the 1.12 measured at room temperature, and a start from r²SCAN made seven crystals' gaps 6 to 15% narrower.", "monoclinic ZrO₂": {"valence": -0.73, "conduction": 5.27}}}, "lowest held charges as the Fermi level rises through the gap of monoclinic ZrO₂": {"HSE06": ["+1", "−1"], "HISS": ["+1", "−1"], "TASK": ["+1", "−1"], "r²SCAN": ["+1", "−1"]}, "charge_transition_levels": [{"charges": "+1/0", "eV": {"HSE06": 5.22, "HISS": 5.99, "TASK": 4.88, "r²SCAN": 4.48}, "against monoclinic ZrO₂": {"over the conduction edge": ["HSE06", "r²SCAN"], "in the gap": ["HISS", "TASK"]}, "in_HSE06": {"both_charges_can_be_the_lowest": false, "note": "The two charges differ in their bonds, so the distortion and any relaxation energy include that rebonding, which may have a barrier.", "from the edges of monoclinic ZrO₂, eV": {"over_valence": 5.22, "under_conduction": -0.01}, "from the edges of amorphous SiO₂, eV": {"over_valence": 5.76, "under_conduction": 1.72}, "at the fixed atoms of charge 0": {"vertical_level_eV": 3.7, "relaxation_energy_eV": 1.52}}}, {"charges": "+1/−1", "eV": {"HSE06": 4.47, "HISS": 5.19, "TASK": 3.94, "r²SCAN": 3.69}, "against monoclinic ZrO₂": {"in the gap": ["HSE06", "HISS", "TASK", "r²SCAN"]}, "in_HSE06": {"both_charges_can_be_the_lowest": true, "mass_weighted_distortion_angstrom_root_u": 6.2, "note": "The two charges differ in their bonds, so the distortion and any relaxation energy include that rebonding, which may have a barrier.", "from the edges of monoclinic ZrO₂, eV": {"over_valence": 4.47, "under_conduction": 0.74}, "from the edges of amorphous SiO₂, eV": {"over_valence": 5.0, "under_conduction": 2.47}, "eV in a cell of twice the area": 4.47}}, {"charges": "0/−1", "eV": {"HSE06": 3.71, "HISS": 4.38, "TASK": 3.0, "r²SCAN": 2.9}, "against monoclinic ZrO₂": {"in the gap": ["HSE06", "HISS", "TASK", "r²SCAN"]}, "in_HSE06": {"both_charges_can_be_the_lowest": false, "note": "The two charges differ in their bonds, so the distortion and any relaxation energy include that rebonding, which may have a barrier.", "from the edges of monoclinic ZrO₂, eV": {"over_valence": 3.71, "under_conduction": 1.5}, "from the edges of amorphous SiO₂, eV": {"over_valence": 4.24, "under_conduction": 3.23}, "at the fixed atoms of charge −1": {"vertical_level_eV": 0.43, "relaxation_energy_eV": 3.28}}}], "U = E(q+1) + E(q−1) − 2E(q), in eV, by q": {"0": {"HSE06": -1.51, "HISS": -1.6, "TASK": -1.88, "r²SCAN": -1.58}}, "charge_states": [{"charge": "+1", "formation_energy_eV": {"HSE06": -3.67, "HISS": -4.39, "r²SCAN": -2.89}, "in_HSE06": {"net_spin_moment_mu_B": 0, "atoms": [{"atom": "H268", "bonds_angstrom": {"O249": 0.961}, "iao_charge": 0.4}], "new_bonds_angstrom": {"O249–H268": 0.96}, "largest_move_of_a_host_atom_angstrom": {"within 5 Å": 0.28, "beyond": 0.09}, "included_correction_for_periodic_images_eV": 0.06, "near_atoms_angstrom": {"O191": [0.6, 0.38, -0.82], "O146": [-0.93, -1.02, 1.07], "O149": [-1.69, 1.34, 0.01], "Si161": [-1.64, 0.46, 1.34], "Zr49": [1.45, -1.3, -1.28], "O242": [1.47, 0.34, 1.85], "Zr44": [0.08, 2.02, -1.65], "O124": [-0.31, -1.93, -2.06], "O267": [-0.83, 1.12, 2.58], "Si189": [2.75, 0.87, 1.06], "O244": [3.07, -0.23, -0.08], "Si178": [0.5, 0.34, 3.12], "Si184": [-0.8, -2.01, 2.38], "O249": [-3.17, -0.97, -0.47], "O141": [1.57, -3.06, -0.16], "Zr46": [-3.2, 0.94, -1.38], "H268": [-3.68, -1.13, 0.33]}}, "change of HSE06's formation energy in a cell of twice the area, eV": 0.0, "higher_forms_without_the_electronic_search": {"r²SCAN": [{"eV_higher": 0.33, "net_spin_moment_mu_B": 0, "new_bonds_angstrom": {"O191–H268": 0.98}}, {"eV_higher": 0.55, "net_spin_moment_mu_B": 0, "new_bonds_angstrom": {"O124–H268": 0.96}}, {"eV_higher": 1.1, "net_spin_moment_mu_B": 0, "new_bonds_angstrom": {"Zr45–O146": 2.66, "Zr46–O94": 2.4, "Zr49–O146": 2.6, "O146–Si157": 1.9, "Si161–O249": 1.68, "O191–H268": 0.98}, "broken_bonds_angstrom": {"O146–Si161": 3.21}}]}}, {"charge": "0", "formation_energy_eV": {"HSE06": 1.55, "HISS": 1.6, "r²SCAN": 1.59}, "in_HSE06": {"net_spin_moment_mu_B": 1, "atoms": [{"atom": "H268", "bonds_angstrom": {"O191": 0.975}, "iao_charge": 0.37}, {"atom": "Zr44", "bonds_angstrom": {"O191": 2.1, "O118": 2.113, "O121": 2.122, "O135": 2.137, "O97": 2.186, "O104": 2.205, "O149": 2.48}, "iao_charge": 1.46, "iao_charge_in_the_clean_stack": 1.6}, {"atom": "Zr50", "bonds_angstrom": {"O266": 1.947, "O135": 2.108, "O130": 2.116, "O111": 2.205, "O104": 2.254, "O133": 2.319}, "iao_charge": 1.48, "iao_charge_in_the_clean_stack": 1.66}, {"atom": "O255", "bonds_angstrom": {"Si157": 1.58, "Zr45": 2.016}, "bond_angles_degrees": [159.4], "iao_charge": -0.89, "iao_charge_in_the_clean_stack": -0.89}], "new_bonds_angstrom": {"O191–H268": 0.97}, "broken_bonds_angstrom": {"Zr50–O255": 3.04}, "largest_move_of_a_host_atom_angstrom": {"within 5 Å": 0.48, "beyond": 0.23}, "hirshfeld_spins": {"Zr44": 0.36, "Zr50": 0.35}, "hyperfine_couplings_MHz": [{"atom": "Zr44", "isotope": "Zr-91", "isotropic": 54.8, "principal_values": [28.9, 59.6, 75.9]}, {"atom": "Zr50", "isotope": "Zr-91", "isotropic": 34.4, "principal_values": [18.2, 33.0, 52.1]}, {"atom": "H268", "isotope": "H-1", "isotropic": 7.9, "principal_values": [6.1, 6.5, 11.1]}, {"atom": "O135", "isotope": "O-17", "isotropic": -1.1, "principal_values": [-7.0, 1.2, 2.6]}], "localised_orbitals": [{"eV": 4.16, "spin": "up", "filling": 1.0, "share_on_the_near_atoms": 0.34, "largest_shares": {"Zr44": 0.3, "Zr50": 0.29, "O135": 0.07, "O104": 0.06}}], "included_correction_for_periodic_images_eV": 0.0, "near_atoms_angstrom": {"H268": [0.0, 0.0, 0.0], "O191": [0.51, 0.3, -0.78], "O146": [-0.84, -0.8, 1.2], "O149": [-1.66, 1.47, 0.11], "Si161": [-1.7, 0.62, 1.46], "O242": [1.43, 0.53, 1.87], "Zr49": [1.5, -1.42, -1.34], "Zr44": [-0.02, 2.14, -1.63], "O124": [-0.26, -1.91, -2.12], "O244": [3.01, -0.22, -0.06], "O249": [-2.89, -0.9, -0.42], "O267": [-0.87, 1.27, 2.71], "Si189": [2.78, 0.89, 1.09], "Si184": [-0.71, -1.9, 2.43], "Si178": [0.49, 0.48, 3.17], "Zr46": [-3.16, 0.79, -1.29], "O141": [1.67, -3.08, -0.17], "O97": [0.43, 1.01, -3.45], "O118": [-1.86, 1.77, -2.6], "O255": [-0.99, -3.52, -0.34], "O135": [0.38, 3.65, -0.17], "Zr45": [-2.33, -2.49, -1.44], "O121": [2.05, 2.4, -2.05], "Si157": [0.33, -3.83, 0.48], "O104": [-0.24, 3.92, -2.91], "Zr50": [-0.7, 5.2, -1.11], "O133": [0.8, -5.34, 0.1], "O130": [-2.56, 4.62, -1.93], "O111": [0.4, -5.26, -2.5], "O266": [-1.82, 5.72, 0.39]}}, "higher_forms_without_the_electronic_search": {"r²SCAN": [{"eV_higher": 0.29, "net_spin_moment_mu_B": 1, "new_bonds_angstrom": {"O124–H268": 1.0}}, {"eV_higher": 1.0, "net_spin_moment_mu_B": 1, "new_bonds_angstrom": {"Zr49–H268": 2.06}}]}}, {"charge": "−1", "formation_energy_eV": {"HSE06": 5.26, "HISS": 5.99, "r²SCAN": 4.5}, "in_HSE06": {"net_spin_moment_mu_B": 0, "atoms": [{"atom": "H268", "bonds_angstrom": {"Si157": 1.573, "Zr49": 1.981}, "bond_angles_degrees": [110.5], "iao_charge": -0.26}], "new_bonds_angstrom": {"Zr49–H268": 1.98, "Si157–H268": 1.57}, "largest_move_of_a_host_atom_angstrom": {"within 5 Å": 0.38, "beyond": 0.06}, "localised_orbitals": [{"eV": 1.03, "spin": "both", "filling": 1.0, "share_on_the_near_atoms": 0.87, "largest_shares": {"H268": 0.37, "O141": 0.11, "O124": 0.08, "O194": 0.08}}], "included_correction_for_periodic_images_eV": 0.05, "near_atoms_angstrom": {"O191": [0.58, 0.33, -0.87], "O146": [-0.92, -0.83, 1.25], "H268": [0.09, -2.13, 0.02], "O149": [-1.66, 1.47, 0.08], "Si161": [-1.67, 0.61, 1.43], "Zr49": [1.42, -1.42, -1.26], "O242": [1.43, 0.38, 1.9], "Zr44": [0.05, 1.99, -1.6], "O124": [-0.3, -1.95, -2.19], "Si189": [2.71, 0.85, 1.08], "O244": [3.03, -0.25, -0.05], "O249": [-2.86, -0.96, -0.46], "O267": [-0.85, 1.25, 2.7], "Si184": [-0.81, -1.96, 2.4], "Si178": [0.45, 0.37, 3.16], "Zr46": [-3.14, 0.75, -1.29], "Si157": [0.34, -3.66, 0.29], "O141": [1.91, -3.23, -0.27]}}, "change of HSE06's formation energy in a cell of twice the area, eV": 0.0, "higher_forms_without_the_electronic_search": {"r²SCAN": [{"eV_higher": 0.03, "net_spin_moment_mu_B": 0, "new_bonds_angstrom": {"Zr35–H268": 2.14, "Zr44–H268": 1.97, "Zr46–H268": 2.27}}, {"eV_higher": 0.49, "net_spin_moment_mu_B": 0, "new_bonds_angstrom": {"Zr45–H268": 2.02, "Zr46–H268": 1.93}}]}}], "agreement_of_the_functionals": {"formation_energies_of_one_sign": "3 of 3"}, "run_times": ["r²SCAN relaxation in our DFT code, 21 runs (267 to 268 atoms): 86 to 1,166 s each on 16 vCPUs (AMD EPYC, AMD EPYC 9755, Intel Xeon, Intel Xeon 6975P-C).", "search of the defect's forms with the learned potential PET-MAD, 2 runs (268 atoms): 386 to 534 s each on 16 vCPUs (AMD EPYC, Intel Xeon).", "r²SCAN single point with a search for lower states in our DFT code, 4 runs (267 to 268 atoms): 264 to 373 s each on 16 vCPUs (AMD EPYC, Intel Xeon 6975P-C).", "r²SCAN rough single points on the proposed forms in our DFT code, 7 runs (268 atoms): 43 to 278 s each on 16 vCPUs (AMD EPYC, Intel Xeon).", "relaxations with a learned potential, and not DFT, 6 runs (268 atoms): 11 to 17 s each on one shared H100.", "HSE06 relaxation in our DFT code, 4 runs (267 to 268 atoms): 598 to 2,199 s each on 16 vCPUs (AMD EPYC, Intel Xeon).", "HSE06 single point with a search for lower states in our DFT code, 6 runs (267 to 268 atoms): 864 to 3,703 s each on 32 vCPUs (AMD EPYC, Intel Xeon).", "HSE06 relaxation in our DFT code (268 atoms): 777 s on 32 vCPUs (AMD EPYC).", "HISS single point with a search for lower states in our DFT code, 3 runs (268 atoms): 1,033 to 1,760 s each on 32 vCPUs (AMD EPYC, Intel Xeon).", "HISS single point with a search for lower states in our DFT code (267 atoms): 72 s on one H100.", "TASK single point with a search for lower states in our DFT code, 4 runs (267 to 268 atoms): 221 to 810 s each on 16 vCPUs (AMD EPYC, Intel Xeon).", "HSE06 relaxation in our DFT code (534 atoms): 2,003 s on 60 vCPUs (Intel Xeon).", "HSE06 relaxation in our DFT code, 3 runs (535 atoms): 46 to 310 s each on one H100."]}